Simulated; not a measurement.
{"formula": "Zr6Mn7", "space_group": "C2/m", "property": "Bader charges", "method": {"name": "r²SCAN, with Bader's analysis of the density", "program": "our DFT code", "known_error": "In our tests on over 100 crystals, our DFT code's and VASP's mean charges of an element differed by 0.01 e in the median, and by about 0.3 e at most, in perchlorates, where our DFT code's match a calculation with all the electrons."}, "notes": ["Sites are numbered by element in the order of the structure's list, and are given only where an element's atoms differ by 0.05 e or more.", "A Bader charge is not an oxidation state: in a salt it's usually smaller, and in an alloy it also counts how the atoms share the space.", "Our own script averages the atoms' charges, and gives any maximum of the density on a bond between two like atoms of a non-metal or metalloid to those atoms.", "Electrons between the atoms, as in an electride, count as an atom's unless the density has a maximum there.", "The remaining notes are on the crystal's structure and ground state.", "A non-collinear magnetic order, of which none was calculated, may be lower.", "r²SCAN can give a metal moments that are too large, or that the real one lacks, and can choose the wrong order.", "r²SCAN's large moments on Mn made several metals' volumes over 5% too large in our tests."], "caution": "The crystal's structure or ground state is in some doubt; see the notes after the results.", "structure": {"cell": {"a": 8.92, "b": 5.335, "c": 10.195, "beta": 105.7}, "sites": [["Zr", "4i", 0.1666, 0, 0.5022], ["Zr", "4i", 0.3495, 0, 0.0486], ["Zr", "4i", 0.4545, 0, 0.3558], ["Mn", "2a", 0, 0, 0], ["Mn", "4i", 0.0855, 0, 0.777], ["Mn", "8j", 0.1638, 0.2521, 0.2206]], "relaxed_in": "r²SCAN", "starting_structure": "a calculated one from the Alexandria database"}, "values": {"mean_charges_e": {"Zr": 0.76, "Mn": -0.65}, "charges_of_unlike_sites_e": {"Zr1": 0.63, "Zr2": 1.09, "Zr3": 0.57, "Mn1": -0.57, "Mn2": -0.67, "Mn3": -0.66}, "mean_basin_volumes_Å3": {"Zr": 18.2, "Mn": 17.8}}, "ground_state": {"method": "r²SCAN", "program": "our DFT code", "energy_above_hull_meV_per_atom": 36, "magnetic_order": "ferrimagnetic", "kind_of_order_is_decided_in_this_method": false}, "notes_on_the_results": {"notes": ["The remaining notes are on the crystal's structure and ground state.", "The magnetic order is undecided, since the lowest states are too close to rank with confidence.", "Against the structure on which the magnetic orders were first compared, the lowest one's relaxation strains the crystal by up to 4.0% and shifts atoms by up to 0.09 Å.", "The starting and relaxed structures are both distorted forms of one more symmetric crystal, but about different axes of it. The given structure, and any values by direction, are those of one domain of that distortion. A mixture of domains, or warmth, could average the distortion out."]}, "run_times": {"this_property": ["Our DFT code, r²SCAN single point with Bader charges (13 atoms, 360 k-points, spin-polarised): 1.9 min on 16 vCPUs (AMD EPYC)."]}}